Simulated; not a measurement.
{"formula": "Sc2MgSn2", "space_group": "Cmc2_1", "property": "band gap", "method": {"name": "HSE06, without phonons or spin–orbit coupling, but for the values that name the coupling", "program": "dft", "known_error": "In our tests HSE06 closed several narrow gaps, of up to 0.3 eV, and an optical one of 0.75 eV. A zero can also be false where the real crystal has a lower symmetry."}, "structure": {"cell": {"a": 4.603, "b": 16.148, "c": 6.421}, "sites": [["Sc", "4a", 0, 0.0104, 0], ["Sc", "4a", 0, 0.191, 0.2965], ["Mg", "4a", 0, 0.3931, 0.2007], ["Sn", "4a", 0, 0.189, 0.8002], ["Sn", "4a", 0, 0.4298, 0.7543]], "relaxed_in": "r²SCAN", "starting_structure": "a calculated one from the Alexandria database"}, "values": {"band_gap_eV": 0.0, "band_gap_with_spin_orbit_eV": 0.0}, "ground_state": {"method": "r²SCAN", "program": "dft", "energy_above_hull_meV_per_atom": 69, "band_gap_eV": 0.0, "band_gap_with_spin_orbit_eV": 0.0, "magnetic_order": "none"}, "notes_on_the_results": {"notes": ["The valence and conduction bands overlap, by at least 0.65 eV.", "When HSE06 is made self-consistent with spin–orbit coupling, any gap is still under 0.05 eV."]}, "run_times": {"this_property": ["HSE06 single point with band energies (10 atoms, 72 k-points, bands at 8 k-points): 37 s on 16 vCPUs (AMD EPYC).", "HSE06+SOC single point (10 atoms, 72 k-points): 4.8 min on 16 vCPUs (Intel Xeon).", "Together these used 86 vCPU-minutes."]}}